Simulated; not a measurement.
{"formula": "K3Pa2NpN6", "space_group": "C2/m", "property": "orbital make-up of the electronic states", "method": {"name": "r²SCAN, with Löwdin's projections of the states", "program": "our DFT code", "known_error": "In our tests on 61 crystals, our DFT code and VASP agreed within 0.05 eV on a centre and 1 point on a share nine times in ten, but another choice of orbitals often changes a share by 10 to 60% of itself, and typically moves a centre by 0.1 eV, or by 0.3 for an early metal's d and 0.7 for a metal's p."}, "notes": ["Our DFT code projects the states on free atoms' orbitals, made orthogonal by Löwdin's method, and our own script averages over energy, so counts and shares are approximate.", "A shell's centre is the mean energy of the middle 80% of its filled states, over all its element's atoms, and its marks are the means around their 10% and 90% points. Its count includes its share of the bonds, so a formally empty shell has one too.", "What a shell has below the lowest energy that is counted, as in the 2s bands of N, O and F, is left out, so its count can be short.", "Energies are from the valence-band top, and states are counted down to −12 eV, or −17 for K 3p. A shell may have gaps between its marks, so its centre is a mean and needn't be a level. Weight in a distant band can pull a mark far out, and the centre too.", "In reality the 5f states of Pa and Np are much changed by spin–orbit coupling and by correlation, which are left out, so their figures are only a rough guide.", "The shares of the highest filled and the lowest empty state are means over any states that are degenerate with them. Those within 0.3 eV can differ, since a flatter band nearby can outweigh that state.", "The rest of the states lies in shells that aren't named, such as most elements' outer s, or in no orbital, as between the atoms. Most metals' empty p shells aren't projected on, so their neighbours' counts and shares take in part of that weight.", "The d shells of Pa and Np are wide enough to take in part of the neighbours' states, so their weight in the filled states can be too high.", "The remaining notes are on the crystal's structure and ground state.", "Few compounds of Pa have been made, so a missing competing phase is likelier than usual.", "A partly filled 5f shell has several states in r²SCAN, and a calculation can end in one that is up to 0.1 eV per atom above the lowest, with another gap and another ranking of the magnetic orders.", "The ground state's moments on neptunium are the spins alone, without the orbital moments that spin–orbit coupling brings. The real moments on neptunium, and their order, may be quite different, or they may vanish.", "r²SCAN puts the filled 5f levels of neptunium too high and the empty ones too low, so the real gap may be much wider than r²SCAN's.", "With spin–orbit coupling a gap in r²SCAN is usually too narrow, so it needn't be nearer the real one than the gap without.", "r²SCAN can choose the wrong magnetic order, or give one to a crystal that really has none."], "values": {"filled_shells": {"K 3p": {"electrons_per_atom": 6.0, "centre_eV": -14.78, "lower_mark_eV": -15.1, "upper_mark_eV": -14.5}, "Pa 6d": {"electrons_per_atom": 1.9, "centre_eV": -3.06, "lower_mark_eV": -4.9, "upper_mark_eV": -1.7}, "Pa 5f": {"electrons_per_atom": 1.6, "centre_eV": -1.88, "lower_mark_eV": -4.0, "upper_mark_eV": -1.1}, "Np 6d": {"electrons_per_atom": 1.8, "centre_eV": -3.02, "lower_mark_eV": -5.2, "upper_mark_eV": -1.7}, "Np 5f": {"electrons_per_atom": 3.7, "centre_eV": -1.15, "lower_mark_eV": -2.7, "upper_mark_eV": 0.0}, "N 2p": {"electrons_per_atom": 3.9, "centre_eV": -2.38, "lower_mark_eV": -3.7, "upper_mark_eV": -1.2}}, "shares_within_0.3_eV_of_the_valence_band_top_percent": {"Np 5f": 75, "N 2p": 15, "Pa 5f": 5, "Pa 6d": 2, "the rest": 3}, "shares_within_0.3_eV_of_the_conduction_band_bottom_percent": {"Np 5f": 65, "Pa 5f": 17, "N 2p": 8, "Pa 6d": 6, "the rest": 4}, "shares_of_the_highest_filled_state_percent": {"Np 5f": 71, "N 2p": 18, "Pa 5f": 6, "Pa 6d": 2, "the rest": 3}, "shares_of_the_lowest_empty_state_percent": {"Np 5f": 66, "Pa 5f": 14, "Pa 6d": 9, "N 2p": 7, "the rest": 4}}, "structure": {"cell": {"a": 6.245, "b": 10.654, "c": 6.729, "beta": 108.8}, "sites": [["K", "2a", 0, 0, 0], ["K", "4g", 0, 0.3356, 0], ["Pa", "4h", 0, 0.1652, 0.5], ["Np", "2d", 0, 0.5, 0.5], ["N", "4i", 0.2142, 0, 0.6643], ["N", "8j", 0.2147, 0.3373, 0.659]], "relaxed_in": "r²SCAN", "starting_structure": "a calculated one from the Alexandria database"}, "ground_state": {"method": "r²SCAN", "program": "our DFT code", "energy_above_hull_meV_per_atom": 27, "magnetic_order": "antiferromagnetic"}, "notes_on_the_results": {"notes": ["The highest energy at which K 3p holds most of the states is −14.51 eV, and the next band begins 0.25 eV above that."]}, "run_times": {"this_property": ["Our DFT code, r²SCAN single point with density of states (24 atoms, 60 k-points, 480-point k-mesh for the density of states, spin-polarised): 4.9 min on 16 vCPUs (Intel Xeon)."]}}